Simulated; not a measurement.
{"formula": "Cr3RhN", "space_group": "Pm-3m", "property": "Bader charges", "method": {"name": "r²SCAN, with Bader's analysis of the density", "program": "our DFT code", "known_error": "In our tests on over 100 crystals, our DFT code's and VASP's mean charges of an element differed by 0.01 e in the median, and by about 0.3 e at most, in perchlorates, where our DFT code's match a calculation with all the electrons."}, "notes": ["A Bader charge is not an oxidation state: in a salt it's usually smaller, and in an alloy it also counts how the atoms share the space.", "Our own script averages the atoms' charges, and gives any maximum of the density on a bond between two like atoms of a non-metal or metalloid to those atoms.", "Electrons between the atoms, as in an electride, count as an atom's unless the density has a maximum there.", "The remaining notes are on the crystal's structure and ground state.", "A non-collinear magnetic order, of which none was calculated, may be lower.", "r²SCAN can give a metal moments that are too large, or that the real one lacks, and can choose the wrong order.", "r²SCAN puts the magnetic metals Cr, Fe and Co too low in energy beside many of their compounds, so this crystal's energy above the hull may be too high."], "caution": "The crystal's structure or ground state is in some doubt; see the notes after the results.", "values": {"mean_charges_e": {"Cr": 1.0, "Rh": -1.27, "N": -1.72}, "mean_basin_volumes_Å3": {"Cr": 10.2, "Rh": 20.6, "N": 9.2}}, "structure": {"cell": {"a": 3.927}, "sites": [["Cr", "3c", 0, 0.5, 0.5], ["Rh", "1a", 0, 0, 0], ["N", "1b", 0.5, 0.5, 0.5]], "relaxed_in": "r²SCAN", "starting_structure": "a calculated one from the Materials Project"}, "ground_state": {"method": "r²SCAN", "program": "our DFT code", "energy_above_hull_meV_per_atom": 69, "magnetic_order": "antiferromagnetic"}, "notes_on_the_results": {"notes": ["The remaining notes are on the crystal's structure and ground state.", "In its magnetic order, a distortion strains the crystal by up to 2.6%, which is averaged out in the structure that is given."]}, "run_times": {"this_property": ["Our DFT code, r²SCAN single point with Bader charges (10 atoms, 9×9×9 k-mesh, spin-polarised): 17 s on 16 vCPUs (AMD EPYC)."]}}